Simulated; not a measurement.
{"formula": "Ti2TaAl", "space_group": "Cmcm", "property": "optical response and colour of a metal", "method": {"name": "r²SCAN", "program": "dft", "known_error": "In our tests on 21 metals, its reflectance near 633 nm missed the measured one by 4 percentage points in the median, but by 19 to 28 in copper, TiN and AuAl₂, and in an earlier test by 38 in VN."}, "notes": ["The spectrum is that of independent particles, without local fields or spin–orbit coupling. The free electrons' damping isn't calculated, but taken as 0.1 eV. The transitions between bands are smeared by 0.1 eV, and their lifetimes, which would smooth peaks and dips, are left out.", "A reflectance is a flat surface's at normal incidence, and the colour is that of its mirror reflection in daylight. They and ε are means over polarisations. The film is free-standing and has that mean ε, and the sunlight is AM1.5G. The sphere is far smaller than the wavelength, and a value for a range is a mean over photon energy.", "The lowest plasmon is taken as the first energy at which ε₁ rises through zero with an ε₂ under 2, or under 5 if that zero is sharp. The strongest peak of energy loss can lie far higher. Over 8 eV ε₁ often grazes zero, so the plasmon can be many eV wide, and another zero could have counted. Its energy hasn't been tested against measurement."], "values": {"unscreened_plasma_energy_of_free_electrons_eV": 2.85, "least_unscreened_plasma_energy_over_polarisations_eV": 2.55, "polarisation_of_plasmon_and_onset": "along b", "lowest_plasmon_eV": 18.39, "interband_onset_eV": null, "reflectance_percent": {"450 nm": 51, "550 nm": 53, "633 nm": 54, "650 nm": 54}, "permittivity_at_633_nm": {"ε1": 2.8, "ε2": 22}, "interband_ε2": {"0.5 eV": 92, "0.75 eV": 61, "1 eV": 35, "1.25 eV": 25, "1.5 eV": 25, "2 eV": 22, "3 eV": 18, "5 eV": 8.0}, "colour_CIELAB": {"L*": 78, "a*": 0, "b*": 1, "C*": 1}, "sunlight_absorbed_by_an_opaque_piece_percent": 42, "daylight_through_a_10_nm_film_percent": 21, "width_of_hyperbolic_range_eV": 0.0, "absorption_of_a_small_sphere_in_water_um2_per_um3": {"400 to 700 nm": 12, "700 to 1350 nm": 5.1}, "mean_interband_ε2_from_800_to_2500_nm": 43}, "structure": {"cell": {"a": 6.083, "b": 9.448, "c": 4.647}, "sites": [["Ti", "8g", 0.2315, 0.0976, 0.25], ["Ta", "4c", 0, 0.3638, 0.25], ["Al", "4c", 0, 0.8338, 0.25]], "relaxed_in": "r²SCAN", "starting_structure": "a guess, made by putting other elements into another crystal's structure, and relaxing or resizing it with learned potentials"}, "ground_state": {"method": "r²SCAN", "program": "dft", "energy_above_hull_meV_per_atom": 11, "magnetic_order": "none"}, "notes_on_the_results": {"notes": ["The free electrons' plasma energy is 2.85 eV (2.5 along a, 3.1 along b and 2.9 along c). The plasmon is given for light polarised along b, where the crystal conducts best. That polarisation's ε₁ first rises through zero at 0.37 eV, but with an ε₂ of 93 that is too damped to count as a plasmon. The lowest zero that is sharp, or has little loss, is the plasmon at 18.39 eV.", "For light polarised along b, the ε₂ of the transitions between bands is already over 1 at 0.3 eV, the lowest energy that is looked at, so no onset is given. A clear window, in which it stays under 1 just above the plasmon, is looked for only where the plasmon lies under 5 eV.", "The absorption of a small sphere of it in water has no strong, clear peak between 0.5 and 5 eV, but rises to 67 μm² per μm³ by 5 eV. The sphere's plasmon needs ε₁ near −3.5 and a small ε₂.", "From 5.79 eV to 6.32 eV, ε₁ is negative for one polarisation and positive for another, and that is the widest of several such stretches. But to count as hyperbolic it has to be larger in size than ε₂ in both, and no such range is 0.05 eV wide. Within that stretch it comes nearest at 6.04 eV, where ε is −1.4 + 5.4i along a, −1.4 + 6.2i along b and 1.0 + 7.1i along c."]}, "run_times": {"this_property": ["r²SCAN single point with independent-particle optics (8 atoms, 504 k-points, 252-point k-mesh for the optics, 113 bands, k·p interpolation between the k-points): 72 s on 4 vCPUs (AMD EPYC)."]}}